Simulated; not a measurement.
{"formula": "LiTlS", "space_group": "P4/nmm", "property": "point defect", "of": {"defect": "F on S's site"}, "method": {"name": "r²SCAN+rVV10 supercell at one k-point, searched from several starting structures in PBEsol, corrected for its size, and set against HSE06's band edges", "program": "VASP 6.6.1, with our DFT code for the band edges and the permittivity, and pydefect 0.10.1 for the correction"}, "notes": ["Charges from +1 to −1 were calculated, in a supercell of 48 atoms whose images lie 11.1 Å apart. There, at one mean-value k-point, away from Γ, VASP relaxed nine defect structures with PBEsol, and then, with r²SCAN+rVV10, the best at each charge that the defect held. A relaxation stops, often at its first step in the second functional, once it is predicted to gain under 4 meV more in the first or 8 meV in the second, and that gain is counted. One that runs out of steps may have up to 50 meV left. The size correction (after Kumagai and Oba) uses a static permittivity of 12 to 83 by axis.", "Only the nearest neighbours are listed, so longer bonds may be left out.", "The remaining notes are on the crystal's structure and ground state.", "The gap in r²SCAN+rVV10 is typically 20 to 30% too narrow, by our tests.", "With spin–orbit coupling a gap in r²SCAN+rVV10 is usually too narrow, so it needn't be nearer the real one than the gap without."], "caution": "Some of these results are doubtful; see the notes after them.", "structure": {"origin_choice": 2, "cell": {"a": 3.919, "c": 8.35}, "sites": [["Li", "2a", 0.75, 0.25, 0], ["Tl", "2c", 0.25, 0.25, 0.3427], ["S", "2c", 0.25, 0.25, 0.8288]], "relaxed_in": "r²SCAN+rVV10", "starting_structure": "a calculated one, made by putting other elements into a structure from the Materials Project or the Crystallography Open Database and relaxing it with the learned potential PET-OMat"}, "values": {"host_band_gap_eV": 1.51, "stable_charges": [1, 0], "transition_levels": [{"charges": "+1/0", "above_valence_band_eV": 1.51, "below_conduction_band_eV": 0.0, "kind": "shallow donor"}], "formation_energy_with_fermi_level_at_valence_band_top_eV": {"+1": -0.55, "0": 0.95}, "formation_energy_with_fermi_level_in_mid_gap_eV": 0.2, "growth_for_these_energies": {"favours_the_defect": "most", "chemical_potentials_from_elements_at_0_K_eV": {"F": -4.76, "S": -1.25}, "in_equilibrium_with": ["the phases into which the crystal would decompose, in its place", "elemental Tl", "solid Li₂S from the Materials Project", "solid Tl₂S from the Materials Project", "solid LiF from the Materials Project"]}}, "ground_state": {"method": "r²SCAN+rVV10", "program": "our DFT code", "energy_above_hull_meV_per_atom": 34, "magnetic_order": "none"}, "notes_on_the_results": {"notes": ["Aligned by the mean electrostatic potential, HSE06's valence-band top lies 0.24 eV below r²SCAN+rVV10's, and its conduction-band bottom 0.06 eV above r²SCAN+rVV10's, whose gap is 1.21 eV with the supercell's settings. These values leave out spin–orbit coupling, which narrows the ground state's gap by 0.15 eV. Unless it is said below, a deep level stays put while those edges move, so its depth changes by that edge's shift.", "The level (+1/0) is shallow: no deeper state of its electron was found by a search that began in PBEsol, and a hydrogen-like model with a calculated band mass of 0.28 free-electron masses binds it by under 0.01 eV.", "At a charge of +1, it has 4 Li at 1.91 Å, where S had 4 Li at 2.43 Å and 4 Tl at 3.12 Å (of which 4 Tl are now 3.85 to 3.91 Å away), and lies 1.0 Å off the site.", "These energies put the crystal 34 meV per atom above its competing phases of other formulas, so it is taken as level with them, which narrows the chemical potentials' range or fixes them.", "At a charge of −1 the extra electrons spread widely from each of the search's usual starting structures that settled in PBEsol, whose conduction band lies too low. So three distorted starting structures were relaxed again at a k-point where that band lies 0.09 eV higher. The lowest structure that kept those electrons localised gave no such state back at the usual k-point, with its atoms held. A DX centre isn't ruled out.", "With the Fermi level at the valence-band top, the formation energy is 3.25 eV at a charge of −1. By these runs that charge is never stable, and in a larger cell the defect may not keep it.", "F₂ is taken as no richer than at 1000 K and 1 bar, and all else is at 0 K. With the Fermi level less than 0.55 eV above the valence-band top its energy is below zero, so it would form until it had pushed the Fermi level back."], "on_the_method": {"known_error": "Twenty donors' levels were 0.15 eV from measured ones on average, but the seven deeper than 0.1 eV were 0.4 off and the worst 1.4; formation energies were 0.5 eV off for Schottky and Frenkel pairs, nearly all in halides, and a like calculation of neutral oxygen vacancies was 0.8 eV off."}}, "run_times": {"this_property": ["Our DFT code, r²SCAN single point, 2 runs (6 atoms): 5 s (64 k-points) and 7 s (294 k-points) on 4 vCPUs (Intel Xeon).", "Our DFT code, r²SCAN single point with band energies, 4 runs (6 atoms): from 5 s (64 k-points, bands at 20 k-points) to 8 s (64 k-points, bands at 64 k-points) on 4 vCPUs (Intel Xeon), summing to 24 s.", "Our DFT code, HSE06 single point with band energies (6 atoms, 128 k-points, bands at 4 k-points): 35 s on 16 vCPUs (Intel Xeon).", "Our DFT code, r²SCAN DFPT Γ-point phonons, permittivity and Born charges with their ground state (6 atoms, 128 k-points, further k-points of its own for the field's response): 31 s on 16 vCPUs (Intel Xeon).", "Our DFT code, r²SCAN DFPT Γ-point phonons with their ground state (6 atoms, 432 k-points): 33 s on 16 vCPUs (Intel Xeon).", "pydefect, finite-size charge corrections, 9 runs: 2 to 4 s each on 4 vCPUs (AMD EPYC), summing to 29 s.", "Its runs, timed or not, include those on the perfect crystal, and any on an element, but not those behind its hull of competing phases."]}}